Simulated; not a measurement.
{"formula": "RbNp2F7", "space_group": "Cmmm", "property": "band gap", "method": {"name": "HSE06, without phonons or spin–orbit coupling", "program": "dft", "known_error": "We have no test on such magnets, and in our tests on four magnetic dioxides of actinides HSE06 missed the measured gap by 0.3 eV on average."}, "notes": ["Spin–orbit coupling, which is left out, splits a partly filled f shell, and may change this gap markedly.", "Coordinates of k are in the reciprocal axes of the conventional cell.", "The remaining notes are on the crystal's structure and ground state.", "A partly filled 5f shell has several states in r²SCAN, and a calculation can end in one that is up to 0.1 eV per atom above the lowest, with another gap and another ranking of the magnetic orders.", "The ground state's moments on neptunium are the spins alone, without the orbital moments that spin–orbit coupling brings. The real moments on neptunium, and their order, may be quite different, or they may vanish.", "r²SCAN puts the filled 5f levels of neptunium too high and the empty ones too low, so the real gap may be much wider than r²SCAN's, as it was by 1.5 to 2 eV in our tests of three dioxides.", "r²SCAN can choose the wrong magnetic order, or give one to a crystal that really has none."], "caution": "Some of these results are doubtful; see the notes after them.", "values": {"band_gap_eV": 2.77, "gap_type": "indirect, but nearly direct", "valence_top_at": "zone-boundary point k = (0.5, 0.5, 0.5)", "conduction_bottom_at": "Γ", "least_direct_gap_eV": 2.79, "least_direct_gap_at": "Γ", "band_gap_with_spin_orbit_eV": null}, "structure": {"cell": {"a": 7.396, "b": 11.953, "c": 4.557}, "sites": [["Rb", "2a", 0, 0, 0], ["Np", "4j", 0, 0.3065, 0.5], ["F", "2c", 0.5, 0, 0.5], ["F", "4i", 0, 0.2689, 0], ["F", "8q", 0.1902, 0.1431, 0.5]], "relaxed_in": "r²SCAN", "starting_structure": "a calculated one from the Alexandria database"}, "ground_state": {"method": "r²SCAN", "program": "dft", "energy_above_hull_meV_per_atom": 128, "band_gap_eV": 1.49, "band_gap_with_spin_orbit_eV": 0.98, "magnetic_order": "antiferromagnetic"}, "notes_on_the_results": {"notes": ["HSE06's state is the lower of two that were found with the d or f orbitals filled differently, by 6 meV per atom.", "HSE06 with spin–orbit coupling isn't set up here for magnets. The change that the coupling makes in r²SCAN would leave a gap of 2.26 eV, but what it does to this partly filled shell there needn't hold in HSE06.", "The remaining notes are on the crystal's structure and ground state.", "A distortion to a lower symmetry strains the crystal by up to 0.7% and shifts atoms by up to 0.08 Å, which is averaged out in the structure that is given."]}, "run_times": {"this_property": ["HSE06 single point with band energies, 2 runs (10 atoms, 45 k-points, bands at 9 k-points, spin-polarised): 4.0 to 6.0 min each on 16 vCPUs.", "PBEsol+U single point, 2 runs (10 atoms, 18 k-points, spin-polarised): 7 to 19 s each on 4 vCPUs (AMD EPYC).", "PBEsol+U search for the lowest filling of the orbitals (10 atoms, 18 k-points, spin-polarised, light settings): 21 s on 4 vCPUs (AMD EPYC).", "Together these used 2.7 vCPU-hours."]}}